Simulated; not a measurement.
{"formula": "TiFeP", "space_group": "P-62m", "property": "magnetic ground state among collinear orders", "method": {"name": "r²SCAN", "program": "dft", "known_error": "On metals of V to Ni other than oxides and halides in our tests, it told rightly whether a magnet has a net moment or is an antiferromagnet in 82 of 96, made strong magnets' net moments 14% too large on average, and gave moments to 13 of 22 that have no magnetic order. Its competing phases and elements may have used one too. Put on one zero, their energies agreed within 0.13 meV per atom in nine of ten, but about one magnetic run in fifty ended in another state."}, "notes": ["The moments are spins alone, and a site's is that within a sphere whose radius is about 0.4 of its atom's shortest bond.", "r²SCAN can give a metal moments that are too large, or that the real one lacks, and can choose the wrong order."], "caution": "Some of these results are doubtful; see the notes after them.", "values": {"magnetic_order": "antiferromagnetic", "kind_of_order_is_decided_in_this_method": true, "net_moment_μB_per_formula_unit": 0.0, "site_moments_μB": {"Ti": [0.04, -0.04], "Fe": [1.93, -1.93, 1.84, -1.84]}, "list_of_orders": [{"order": "the ground state's order (spins opposed in none of the Fe–Fe pairs at 2.72 Å, none at 3.36 Å, 2/3 at 4.06 Å and 2/3 at 6.19 Å)", "energy_meV_per_magnetic_atom": -51}, {"order": "spins opposed in 2/3 of the Fe–Fe pairs at 2.72 Å, none at 3.36 Å, 2/3 at 4.06 Å and none at 6.19 Å", "energy_meV_per_magnetic_atom": -4.7}, {"order": "parallel spins", "energy_meV_per_magnetic_atom": 0}, {"order": "spins opposed in 2/3 of the Fe–Fe pairs at 2.72 Å, none at 3.36 Å, 2/3 at 4.06 Å and 2/3 at 6.19 Å", "energy_meV_per_magnetic_atom": 9.2}]}, "structure": {"cell": {"a": 6.195, "c": 3.384}, "sites": [["Ti", "3f", 0.4077, 0, 0], ["Fe", "3g", 0.7463, 0, 0.5], ["P", "1a", 0, 0, 0], ["P", "2d", "1/3", "2/3", 0.5]], "relaxed_in": "r²SCAN", "starting_structure": "a calculated one from the Materials Project"}, "ground_state": {"method": "r²SCAN", "program": "dft", "energy_above_hull_meV_per_atom": 0}, "notes_on_the_results": {"notes": ["By their coarse meshes of k-points, the list's energies can be several meV off.", "An estimate puts this formula's other structure higher. It rests on a stored DFT result in the DFT code's r²SCAN.", "Spins are parallel out to 3.38 Å, and opposed in 2/3 of the Fe–Fe pairs at 4.07 Å and in none at 4.34 Å. The spins form (100) layers 1.4 to 2.6 Å apart, three up and three down.", "This is the lowest state found from 15 collinear starts. The list's distances and energies, per Fe, are from rougher runs with fewer k-points, on the structure relaxed from parallel spins. With the two compared states relaxed and with the full k-points, this state lies 55 meV per Fe below parallel spins. The list leaves out further states, from +24 up.", "By our own fit to the orders' energies, the couplings compete. So a non-collinear order, which this search leaves out, is likely to be lower.", "In its magnetic order, a distortion shifts atoms by up to 0.02 Å, which is averaged out in the structure that is given."]}}